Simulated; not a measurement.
{"formula": "C14H15O22S4Sc3", "space_group": "P-1", "property": "effective masses", "method": {"name": "r²SCAN+rVV10 without spin–orbit coupling or phonons, as the bare bands' conductivity masses, averaged over each edge's carriers at 300 K", "program": "The DFT code and BoltzTraP2 26.3.1"}, "notes": ["A carrier's mass is the harmonic mean over directions.", "The distance to the next band is the least at one k-point, among the states within 0.1 eV of the edge.", "Values are capped at 50 mₑ. A heavier mass is only rough, and the interpolation's noise can make it far too light.", "Coordinates of k are in the reciprocal axes of the conventional cell.", "The remaining notes are on the crystal's structure and ground state.", "The gap in r²SCAN+rVV10 is typically 20 to 30% too narrow, by our tests."], "caution": "Some of these results are doubtful; see the notes after them.", "values": {"electron_mass_mₑ": 4.4, "electron_masses_by_direction_mₑ": {"at 16° from the normal to the ab plane": 1.8, "at 9° from a": 11, "normal to the ac plane": 31}, "electron_mass_within_layers_mₑ": 3.5, "electron_density_of_states_mass_mₑ": 5.3, "effective_density_of_conduction_states_at_300_K_per_cm3": 3e+20, "conduction_bottom_at": "zone-boundary point k = (−0.5, 0.5, 0.5)", "distance_to_the_next_conduction_band_eV": 0.09, "hole_mass_mₑ": 4.7, "hole_masses_by_direction_mₑ": {"along a": 1.6, "at 13° from c": "over 50", "at 11° from the normal to the ac plane": "over 50"}, "hole_mass_within_layers_mₑ": 24, "hole_density_of_states_mass_mₑ": 7.4, "effective_density_of_valence_states_at_300_K_per_cm3": 5.1e+20, "valence_top_at": "zone-boundary point k = (0.5, −0.5, 0)", "distance_to_the_next_valence_band_eV": 0.13}, "structure": {"cell": {"a": 7.384, "b": 9.182, "c": 9.662, "alpha": 100.47, "beta": 97.7, "gamma": 105.63}, "sites": [["Sc", "1a", 0, 0, 0], ["Sc", "2i", 0.0518, 0.3914, 0.2363], ["H", "1c", 0, 0.5, 0], ["H", "2i", 0.1231, 0.4231, 0.8749], ["H", "2i", 0.1764, 0.7837, 0.9921], ["H", "2i", 0.1875, 0.8241, 0.3453], ["H", "2i", 0.2576, 0.2719, 0.6105], ["H", "2i", 0.4269, 0.4953, 0.1573], ["H", "2i", 0.3994, 0.9179, 0.7999], ["H", "2i", 0.4252, 0.4119, 0.2871], ["C", "2i", 0.1466, 0.1065, 0.3367], ["C", "2i", 0.2218, 0.055, 0.4645], ["C", "2i", 0.2332, 0.9042, 0.4496], ["C", "2i", 0.2721, 0.1563, 0.5996], ["C", "2i", 0.2963, 0.8573, 0.5712], ["C", "2i", 0.3383, 0.1066, 0.7183], ["C", "2i", 0.3528, 0.9573, 0.7058], ["O", "2i", 0.011, 0.4594, 0.877], ["O", "2i", 0.0657, 0.7953, 0.9328], ["O", "2i", 0.1114, 0.2347, 0.3583], ["O", "2i", 0.1211, 0.0177, 0.2147], ["O", "2i", 0.1606, 0.5749, 0.428], ["O", "2i", 0.2098, 0.6244, 0.6887], ["O", "2i", 0.2718, 0.133, 0.9742], ["O", "2i", 0.3433, 0.4367, 0.2113], ["O", "2i", 0.3485, 0.3685, 0.8807], ["O", "2i", 0.4037, 0.7483, 0.0519], ["O", "2i", 0.4818, 0.6512, 0.5735], ["S", "2i", 0.2891, 0.6626, 0.5631], ["S", "2i", 0.3956, 0.2263, 0.8935]], "relaxed_in": "r²SCAN+rVV10", "starting_structure": "a measured one from the Crystallography Open Database"}, "ground_state": {"method": "r²SCAN+rVV10", "program": "dft", "energy_above_hull_meV_per_atom": 128, "magnetic_order": "none"}, "notes_on_the_results": {"notes": ["Holes, whose edge lies at the zone-boundary point k = (0.5, −0.5, 0): 1.61 mₑ along a, 120 at 13° from c and 270 at 11° from the normal to the ac plane, with a harmonic mean of 4.74. Within the layers the mass runs from 13.5 mₑ at 16° from [011] to 120 at 13° from [01−1], with a harmonic mean of 24.2, or 21.2 with the heavier counted as 50. Their density-of-states mass, with all bands and valleys, is 7.42 mₑ. At the edge's own wavevector, the next band lies 0.27 eV lower. Among the states within 0.1 eV of the edge, that vertical distance falls to about 0.13 eV."], "on_the_method": {"known_error": "We have no test on bands as narrow as its electrons' and holes', whose masses depend strongly on the functional, and whose real carriers often hop as small polarons."}}, "run_times": {"this_property": ["r²SCAN+rVV10 single point with band energies, 5 runs (58 atoms, 18 k-points): from 23 s (bands at 50 k-points) to 69 s (bands at 320 k-points) on 16 vCPUs (AMD EPYC), summing to 4.3 min.", "BoltzTraP2, band interpolation and Boltzmann transport (58 atoms, 9 bands, 573 irreducible k-points): 5 s on 4 vCPUs (Intel Xeon).", "Together these used 70 vCPU-minutes."]}}